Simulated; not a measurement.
{"material": "amorphous SiO₂/largely crystalline HfO₂ with an oxide layer of 50% La and 50% Nb, at 10.9×10¹⁴ cations/cm²", "family": "thinner and thicker dipole layers between amorphous silica and largely crystalline hafnia", "design": {"dopant": "La", "codopant": "Nb", "share": 50, "cations": 12}, "added_cations_1e14_per_cm2": {"La": 5.44, "Nb": 5.44}, "method": "Learned potentials made this structure. NEP89 quenched the two films, and PET-MAD relaxed them, and then, with every mass set to 25 u, melted the middle of the stack at 5000 K, held it at 3200 K for 4.5 ps, cooled it to 1400 K in 9 ps and then to 100 K, and relaxed it. r²SCAN at 500 eV (PAW, Γ point, dipole correction) then relaxed it for up to 12 steps, towards 0.12 eV/Å. Atoms tagged 0 stayed where the potentials put them, and those tagged 2 moved as one body. The undoped stacks' and crystalline oxides' values were calculated beforehand in the DFT code, with the same PAW files. A threshold shift is the vacuum step of a blank, which is the same stack with a layer of HfO₂, less this stack's. The blank's layer has as many cations as this one. What HSE06 adds to the blank is taken from a blank with eight. No cell was tested for whether bonds still join the silica to the hafnia.", "check_against_measurements": "At this dose the method failed its check. With La, Al and Y, mean shifts from the blank were 0.37 V off, where predicting no shift gives 0.29, though the three came out in the measured order. From the stack with no layer, which wasn't the check's zero, they were 0.20 V off. The measured values were interpolated or scaled from other doses, and the other elements and quantities are unchecked at this one. Measured with La alone, in other stacks: −55 mV for each 10¹⁴/cm² (Suarez-Segovia et al., IEEE Electron Device Letters), and −0.35 V from a cap of unknown dose (Sato et al., VLSI Symposium 2008). No measured shift was compared for Nb.", "limits": "There is no silicon channel, gate metal or fixed charge, and the layer was put at the interface by hand. The potentials have no explicit long-range electrostatics. PET-MAD's energies favour large dipoles more than r²SCAN's do, so it probably exaggerates differences between layers. The slab's free faces can set its gap. The melt's height is fixed by an assumed volume for each oxide, which the added thickness mostly repeats.", "note": "This is one small glass. Its step scatters from glass to glass by 0.6 to 1.2 V, depending on the layer, so only the mean of many is a prediction. A state's shares are as the DFT code divides it among the atoms, and another division would give other shares.", "zero_of_the_shifts": "The blank only adds HfO₂ to HfO₂, which should shift nothing, yet its vacuum step lies 0.41 ± 0.05 V from that of the stack with no layer, for an unknown cause. So the zero of these shifts is unsure by about that much, and those from the blank were mostly more negative than the measured ones.", "threshold_shift_of_all_cells_V": {"mean": -0.447, "standard_error": 0.075, "cells": 128, "mean_from_the_stack_with_no_layer": -0.037}, "r2SCAN": {"vacuum_step_hafnia_less_silica_eV": -1.349, "slab_gap_eV": 3.254, "highest_filled_state_shares": {"O": 0.94, "Si": 0.02, "Hf": 0.01, "Nb": 0.0, "La": 0.03}, "lowest_empty_state_shares": {"O": 0.36, "Si": 0.0, "Hf": 0.08, "Nb": 0.54, "La": 0.02}, "threshold_shift_V": -0.259, "largest_force_left_eV_per_angstrom": 0.28, "dopants": {"La": {"effective_coordination_number": 5.73, "oxygen_bond_angstrom": 2.431, "share_of_its_oxygens_on_Si": 0.21, "share_of_its_oxygens_on_Hf": 0.46}, "Nb": {"effective_coordination_number": 4.69, "oxygen_bond_angstrom": 1.92, "share_of_its_oxygens_on_Si": 0.11, "share_of_its_oxygens_on_Hf": 0.52}}, "Si_O_Si_bridges": 44, "oxygens_on_one_Si": 8, "O_O_bonds": 0}, "structure_from_the_learned_potentials": {"cell_angstrom": [10.5, 10.5, 32.0], "elements": "O Si O O O O Si O O O Si O O O Si O O Si O Si O Si O O O Si O Si Si O Si Si O O O O Si O O O O O Si O O O O O Si Si Si Si O O O O O O O O Si O O Si Si Si O O Si O Si O Hf O O O Hf Hf Hf O O O Hf Hf O O O Hf Hf O O Hf O O O O Hf O O Hf Hf Hf O O O O O O Hf O Hf O O O O O Hf O Hf Hf O Hf O Hf O O O O O O Hf O Hf O O O O O Hf Hf O O O O O Nb O La O Nb O Nb O O La O O O O O O O O O O O O O O O O Nb Nb Nb La O La O La La", "tags": "101011110110010110111010100010111101110000100001001010100100000101101100222222211122122112121111122112221122211121212121212121212211221212111211111111111111111111111111111111111111", "positions_angstrom": [[8.726, 4.528, 16.981], [9.276, 6.598, 9.155], [6.351, 6.713, 15.126], [2.996, 5.014, 5.438], [7.705, 3.086, 10.808], [7.398, 7.656, 12.75], [0.019, 5.089, 13.842], [3.706, 2.483, 17.781], [1.563, 6.036, 7.169], [8.711, 6.343, 10.68], [0.266, 0.764, 11.525], [9.256, 2.443, 7.722], [2.486, 1.594, 9.162], [5.791, 9.095, 14.556], [8.118, 1.306, 7.611], [9.224, 0.777, 10.923], [2.89, 6.422, 11.554], [5.619, 5.34, 8.709], [3.874, 0.932, 11.33], [3.037, 10.134, 10.769], [0.988, 4.986, 12.553], [3.418, 9.474, 7.692], [5.427, 3.028, 12.039], [8.483, 7.932, 8.636], [5.373, 0.413, 16.328], [4.455, 5.193, 6.14], [5.246, 6.572, 5.778], [1.819, 4.564, 6.505], [5.964, 0.22, 14.796], [4.248, 5.209, 7.798], [5.209, 1.397, 12.123], [1.694, 2.837, 9.994], [3.418, 4.439, 13.237], [0.855, 2.227, 11.221], [0.328, 7.123, 9.101], [2.59, 7.557, 14.003], [6.195, 7.691, 13.859], [2.641, 3.965, 10.665], [0.644, 3.569, 9.009], [4.739, 2.2, 7.855], [10.146, 8.079, 6.727], [4.772, 8.794, 7.116], [8.19, 6.318, 12.234], [6.522, 4.073, 8.19], [7.016, 1.912, 6.577], [3.622, 9.763, 9.294], [6.17, 6.789, 8.236], [6.584, 0.784, 11.475], [5.922, 2.996, 7.099], [5.887, 7.631, 6.863], [7.767, 1.453, 10.581], [8.675, 8.676, 7.211], [9.962, 3.645, 14.201], [8.685, 10.321, 7.26], [1.386, 10.259, 10.86], [0.257, 4.085, 6.402], [2.465, 3.141, 7.026], [9.356, 6.104, 13.3], [2.119, 8.528, 7.545], [7.323, 1.287, 9.026], [10.026, 3.853, 7.855], [3.101, 0.407, 6.959], [5.366, 3.873, 5.839], [3.399, 7.549, 12.586], [0.922, 7.451, 7.608], [6.478, 4.037, 11.316], [7.112, 5.061, 12.421], [9.201, 5.213, 8.256], [2.505, 4.896, 12.014], [5.673, 5.052, 10.301], [3.167, 1.871, 7.707], [7.318, 8.254, 6.373], [9.657, 2.434, 25.033], [8.302, 9.438, 26.493], [3.052, 5.934, 26.503], [8.302, 5.933, 26.495], [9.67, 5.933, 25.026], [7.0, 4.181, 26.132], [9.67, 9.435, 25.024], [9.501, 5.93, 22.768], [4.169, 7.607, 20.982], [1.635, 5.892, 22.653], [1.755, 7.683, 26.133], [7.007, 7.684, 26.124], [7.252, 4.803, 20.465], [8.244, 0.698, 24.543], [5.852, 2.436, 26.561], [8.448, 0.83, 22.379], [8.24, 7.603, 22.448], [2.994, 4.176, 24.552], [8.824, 1.801, 20.303], [1.747, 0.686, 26.14], [9.821, 4.078, 21.018], [4.159, 9.415, 22.851], [4.783, 9.617, 18.997], [6.97, 5.884, 22.712], [5.616, 6.115, 21.182], [0.6, 2.434, 26.562], [5.523, 4.182, 24.748], [5.61, 2.348, 17.183], [0.288, 5.929, 21.0], [4.418, 5.934, 25.03], [0.274, 4.181, 24.75], [5.862, 5.939, 26.553], [7.69, 9.787, 18.507], [8.923, 9.451, 22.952], [3.006, 7.686, 24.549], [5.522, 0.688, 24.748], [4.405, 2.435, 25.04], [9.498, 2.493, 22.921], [2.707, 0.461, 22.424], [10.396, 0.468, 21.476], [5.863, 9.432, 26.554], [6.666, 8.012, 21.291], [5.532, 7.686, 24.736], [0.599, 8.787, 15.369], [7.0, 0.687, 26.132], [7.022, 2.562, 22.434], [4.417, 9.436, 25.032], [5.413, 2.407, 21.317], [3.043, 2.437, 26.521], [2.776, 7.596, 22.446], [8.244, 4.175, 24.544], [2.892, 4.248, 22.349], [0.61, 5.938, 26.557], [4.192, 5.883, 22.847], [3.051, 9.437, 26.504], [4.28, 0.803, 21.156], [0.274, 0.688, 24.749], [2.992, 0.698, 24.554], [7.371, 5.386, 18.461], [1.76, 2.338, 22.152], [1.749, 4.181, 26.139], [8.294, 2.436, 26.512], [1.837, 4.521, 20.541], [0.284, 7.685, 24.74], [7.761, 7.159, 17.608], [8.257, 7.686, 24.539], [5.172, 9.412, 20.913], [8.213, 4.24, 22.343], [6.872, 0.252, 21.124], [0.61, 9.431, 26.556], [1.542, 9.257, 22.673], [1.598, 7.528, 20.652], [6.104, 2.991, 15.371], [0.732, 0.084, 14.958], [5.905, 1.975, 19.342], [4.986, 4.865, 14.698], [3.39, 5.949, 16.369], [10.432, 5.316, 17.296], [0.809, 7.111, 17.339], [7.562, 0.983, 19.193], [2.219, 0.686, 15.743], [5.842, 4.331, 17.654], [3.386, 4.628, 18.563], [5.625, 6.425, 19.103], [7.508, 0.544, 14.666], [3.406, 8.966, 11.841], [3.121, 8.618, 16.782], [1.24, 4.168, 17.614], [5.04, 0.938, 13.655], [9.933, 0.591, 16.137], [0.581, 5.775, 15.246], [9.823, 5.779, 19.053], [0.317, 9.623, 18.901], [4.909, 7.113, 13.027], [0.247, 0.501, 13.123], [4.495, 4.207, 20.879], [2.286, 10.163, 20.482], [7.659, 1.9, 17.573], [4.162, 2.58, 22.934], [0.597, 9.24, 20.69], [2.168, 7.318, 15.891], [0.306, 2.402, 20.852], [2.725, 0.335, 18.143], [1.084, 1.984, 19.332], [5.616, 8.233, 17.358], [9.648, 7.807, 20.977], [8.48, 2.488, 15.346], [9.451, 8.767, 17.246]]}, "structure_after_r2SCAN": {"cell_angstrom": [10.5, 10.5, 32.0], "elements": "O Si O O O O Si O O O Si O O O Si O O Si O Si O Si O O O Si O Si Si O Si Si O O O O Si O O O O O Si O O O O O Si Si Si Si O O O O O O O O Si O O Si Si Si O O Si O Si O Hf O O O Hf Hf Hf O O O Hf Hf O O O Hf Hf O O Hf O O O O Hf O O Hf Hf Hf O O O O O O Hf O Hf O O O O O Hf O Hf Hf O Hf O Hf O O O O O O Hf O Hf O O O O O Hf Hf O O O O O Nb O La O Nb O Nb O O La O O O O O O O O O O O O O O O O Nb Nb Nb La O La O La La", "tags": "101011110110010110111010100010111101110000100001001010100100000101101100222222211122122112121111122112221122211121212121212121212211221212111211111111111111111111111111111111111111", "positions_angstrom": [[8.92, 4.391, 16.6], [9.276, 6.598, 9.155], [6.245, 6.685, 14.828], [2.996, 5.014, 5.438], [7.72, 3.081, 10.803], [7.637, 7.647, 12.694], [0.2, 4.972, 13.611], [4.053, 2.368, 17.392], [1.563, 6.036, 7.169], [8.743, 6.266, 10.652], [0.259, 0.787, 11.495], [9.256, 2.443, 7.722], [2.486, 1.594, 9.162], [6.004, 9.101, 14.342], [8.118, 1.306, 7.611], [9.219, 0.814, 10.911], [3.044, 6.46, 11.292], [5.619, 5.34, 8.709], [3.814, 0.982, 11.291], [2.97, 10.194, 10.714], [1.096, 5.102, 12.283], [3.418, 9.474, 7.692], [5.437, 3.031, 12.002], [8.483, 7.932, 8.636], [5.826, 0.377, 16.085], [4.455, 5.193, 6.14], [5.246, 6.572, 5.778], [1.819, 4.564, 6.505], [6.201, 0.226, 14.498], [4.248, 5.209, 7.798], [5.179, 1.401, 12.042], [1.704, 2.841, 9.981], [3.522, 4.533, 13.05], [0.885, 2.252, 11.235], [0.328, 7.123, 9.101], [2.904, 7.41, 13.828], [6.285, 7.707, 13.593], [2.737, 3.95, 10.526], [0.644, 3.569, 9.009], [4.739, 2.2, 7.855], [10.146, 8.079, 6.727], [4.772, 8.794, 7.116], [8.276, 6.244, 12.206], [6.522, 4.073, 8.19], [7.016, 1.912, 6.577], [3.622, 9.763, 9.294], [6.17, 6.789, 8.236], [6.525, 0.769, 11.375], [5.922, 2.996, 7.099], [5.887, 7.631, 6.863], [7.757, 1.448, 10.572], [8.675, 8.676, 7.211], [10.313, 3.472, 13.942], [8.685, 10.321, 7.26], [1.324, 10.302, 10.738], [0.257, 4.085, 6.402], [2.465, 3.141, 7.026], [9.416, 5.909, 13.258], [2.119, 8.528, 7.545], [7.323, 1.287, 9.026], [10.026, 3.853, 7.855], [3.101, 0.407, 6.959], [5.366, 3.873, 5.839], [3.546, 7.572, 12.346], [0.922, 7.451, 7.608], [6.491, 4.031, 11.278], [7.115, 5.054, 12.392], [9.201, 5.213, 8.256], [2.635, 4.963, 11.813], [5.673, 5.051, 10.292], [3.167, 1.871, 7.707], [7.318, 8.254, 6.373], [10.015, 2.555, 24.58], [8.66, 9.559, 26.041], [3.41, 6.055, 26.051], [8.66, 6.054, 26.042], [10.028, 6.054, 24.574], [7.358, 4.302, 25.68], [10.028, 9.556, 24.572], [9.828, 6.039, 22.302], [4.454, 7.694, 20.507], [1.959, 5.966, 22.194], [2.113, 7.804, 25.681], [7.365, 7.805, 25.672], [7.394, 4.647, 20.089], [8.602, 0.819, 24.091], [6.21, 2.557, 26.109], [8.802, 0.958, 21.956], [8.537, 7.712, 21.986], [3.352, 4.297, 24.1], [9.365, 1.594, 19.961], [2.105, 0.807, 25.688], [10.027, 4.136, 20.526], [4.433, 9.516, 22.438], [5.124, 9.732, 18.616], [7.324, 5.988, 22.224], [5.907, 6.232, 20.742], [0.958, 2.555, 26.11], [5.881, 4.302, 24.296], [6.001, 2.31, 16.934], [0.544, 5.973, 20.572], [4.776, 6.055, 24.578], [0.632, 4.302, 24.298], [6.22, 6.06, 26.1], [8.039, 9.67, 18.201], [9.437, 9.548, 22.38], [3.364, 7.807, 24.096], [5.88, 0.809, 24.296], [4.763, 2.556, 24.587], [9.863, 2.615, 22.473], [2.892, 0.564, 21.99], [11.166, 0.675, 21.286], [6.221, 9.553, 26.102], [6.894, 8.15, 20.992], [5.89, 7.806, 24.284], [0.854, 8.423, 15.307], [7.358, 0.808, 25.679], [7.379, 2.591, 21.992], [4.775, 9.557, 24.58], [5.744, 2.607, 20.851], [3.401, 2.558, 26.069], [3.104, 7.699, 21.992], [8.602, 4.296, 24.092], [3.23, 4.359, 21.948], [0.968, 6.058, 26.105], [4.533, 6.02, 22.424], [3.409, 9.558, 26.052], [4.549, 1.009, 20.777], [0.632, 0.809, 24.297], [3.35, 0.819, 24.101], [7.641, 5.354, 18.06], [2.15, 2.552, 21.896], [2.107, 4.302, 25.687], [8.652, 2.557, 26.06], [1.977, 4.457, 20.16], [0.642, 7.806, 24.288], [8.047, 7.059, 17.042], [8.615, 7.807, 24.087], [5.401, 9.559, 20.535], [8.499, 4.308, 21.888], [7.236, 0.274, 20.753], [0.968, 9.552, 26.103], [1.805, 9.266, 22.378], [1.802, 7.588, 20.299], [6.516, 2.881, 15.103], [0.851, -0.272, 14.803], [6.326, 1.938, 19.006], [5.22, 4.666, 14.466], [3.618, 5.661, 16.063], [10.648, 5.09, 16.86], [1.347, 6.705, 17.248], [7.973, 0.862, 18.877], [2.286, 0.452, 15.567], [6.058, 4.32, 17.322], [3.487, 4.432, 18.114], [6.112, 6.563, 18.747], [7.679, 0.556, 14.052], [3.254, 9.042, 11.81], [3.504, 8.441, 16.539], [1.285, 3.809, 17.262], [5.052, 0.924, 13.569], [10.03, 0.183, 15.948], [0.801, 5.648, 15.005], [9.916, 5.821, 18.574], [0.642, 9.785, 18.759], [5.134, 7.353, 12.514], [0.26, 0.422, 13.072], [4.686, 4.341, 20.38], [2.736, 9.972, 20.218], [8.064, 1.833, 17.292], [4.624, 2.834, 22.519], [0.837, 9.303, 20.532], [2.514, 7.149, 15.706], [0.758, 2.578, 20.505], [3.035, 0.244, 17.89], [1.656, 1.985, 19.109], [6.001, 8.308, 16.957], [9.856, 7.855, 20.413], [8.837, 2.215, 15.021], [9.882, 8.353, 17.375]]}, "run_times": ["melt and quench of 2 cells with the learned potential PET-MAD, 64 runs (180 atoms): 2,250 to 5,180 s each on 4 vCPUs (AMD EPYC, Intel Xeon).", "r²SCAN relaxation, 128 runs (180 atoms): 137 to 967 s each on 16 vCPUs (AMD EPYC, Intel Xeon).", "HSE06 single point, 4 runs (180 atoms): 591 to 1,078 s each on 16 vCPUs (AMD EPYC, Intel Xeon)."]}